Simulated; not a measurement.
{"material": "TiAl₃ on GaN(000-1)", "family": "contacts to nitride semiconductors", "design": {"semiconductor": "GaN", "face": "(000-1)", "contact": "TiAl3"}, "name": "TiAl₃ on GaN(000-1)", "semiconductor": "GaN", "semiconductor_face": "(000-1)", "contact": "TiAl3", "contact_structure": "D0₂₂", "contact_space_group": "I4/mmm", "spin": "none, so any magnetic order is left out", "terminating_element": null, "segregated_element": null, "method": "Periodic cells of alternating semiconductor and contact, each with two interfaces and its own orientation of the contact, which takes the strain. The learned potential PET-MAD chose each cell's endings and arrangement. Our DFT code then relaxed all but the semiconductor's middle in r²SCAN (PAW, 480 eV). A barrier joins r²SCAN's Fermi level to the bulk's HSE06 band edges through the electrostatic potential in that middle, with spin–orbit coupling in the valence edge. It is the named face's, and the interface energy is the mean of that face's and the opposite one's. The interface energy is against the bulk semiconductor and the strained contact, whose strain energy is the learned potential's, at the chemical potentials given, which are in the middle of any range that is left free, and against the pure element for any added atoms. That with no reservoir has each cell at the potentials that favour it least, of those that the two crystals allow. A relaxation has settled once its forces are under 0.12 eV/Å and the next step promises under 0.03 eV, or once they are under 0.35 eV/Å and two steps have gained under 0.03 eV.", "check_against_measurements": {"summary": "This method failed its comparison with measurements on such contacts. Against published electron barriers of 13 contacts on GaN and AlN, it was 1.16 eV off (root mean square), though studies of n-type and p-type layers differ by more than that among themselves. Within one study, the difference between two contacts was 1.00 eV off, which is worse than the 0.42 eV of predicting none. AlGaN₂, BN, most compounds and interface energies are unchecked. That comparison came before the search was made to favour stoichiometric faces, and a rerun of most of its cases was still worse than predicting none. The calculated gaps of GaN and AlN are 3.15 and 5.61 eV, against a measured 3.43 (Liu et al., MRS Proceedings) and 6.02 (Physical Review B 82, 075208, 2010). So these values are this method's, and aren't known to be a real contact's.", "properties": {}}, "notes": ["on this polar face the barrier is rough, as the potential's slope in the semiconductor's middle is followed in a straight line to the face", "every interface is clean and at 0 K; the search lets the outer 3 to 4 Å of each crystal mix, which for a reactive metal can take up most or all of the contact, as that may be only 11 Å thick", "the search is short and can miss the lowest arrangement, and the barriers have no image lowering or band bending", "the k-mesh is shifted to leave out the zone's centre, so states at a band's very edge aren't sampled; a negative barrier means that the Fermi level lies in the band, and its size is rough", "VASP supplied the band edges' small steps from the k-mesh to the true extrema, and the spin–orbit shift", "in choosing the cells, any more or less N than a stoichiometric face has was priced at whichever end of the semiconductor's range of chemical potentials favours it least", "the search could add or remove outer atoms, so the element that meets the contact needn't be the one that usually ends this face"], "caution": "Some of these results are doubtful; see the notes after them.", "electron_barrier_eV": 0.22, "hole_barrier_eV": 2.93, "hse06_band_gap_eV": 3.15, "interface_energy_J_per_m2": -1.17, "interface_energy_with_no_reservoir_J_per_m2": 0.05, "values_are": "means over the cells", "cells_without_a_result": 0, "barrier_standard_error_eV": 0.27, "barrier_standard_error_is": "from the 0.27 eV by which such a contact's cells usually scatter", "chemical_potentials_against_the_elements_eV": {"Ga": -0.65, "N": -0.65, "Ti": -0.87, "Al": -0.29}, "cells": [{"contact_face": "(001)", "contact_strains_percent": [2.1, -1.7], "area_angstrom2": 44.0, "formula": "Al32Ga39N47Ti9", "electron_barrier_eV": 0.22, "hole_barrier_eV": 2.93, "interface_energy_J_per_m2": -1.17, "rough_electron_barrier_at_the_opposite_face_eV": 0.67, "k_mesh": [6, 4, 1], "largest_force_eV_per_angstrom": 0.126, "relaxation_settled": true, "thickest_mixed_layer_angstrom": 3.2, "contact_atoms": 41, "contact_atoms_over_3.6_angstrom_from_the_semiconductors": 19, "structure_from_the_learned_potential": {"lattice_angstrom": [[4.783, 2.761, 0.0], [-6.377, 5.523, 0.0], [0.014, 3.551, 36.529]], "species": ["Al", "Al", "Ti", "N", "Al", "N", "Ti", "Ti", "Al", "N", "N", "Al", "Al", "N", "Al", "N", "N", "Al", "N", "Ga", "N", "Ga", "Ga", "N", "Ga", "N", "N", "Ga", "Ga", "Ga", "Ga", "Ga", "Ga", "N", "N", "N", "N", "N", "Ga", "Ga", "Ga", "Ga", "Ga", "N", "N", "N", "N", "N", "Ga", "Ga", "Ga", "Ga", "Ga", "N", "N", "N", "N", "N", "Ga", "Ga", "Ga", "Ga", "Ga", "N", "N", "N", "N", "N", "Ga", "Ga", "Ga", "Ga", "Ga", "N", "N", "N", "N", "N", "Ga", "Ga", "Ga", "Ga", "Ga", "N", "N", "N", "N", "N", "Ga", "Ga", "Ga", "Ga", "Al", "N", "N", "N", "N", "N", "Al", "Al", "Al", "Al", "Al", "Ti", "Al", "Al", "Ti", "Ti", "Al", "Al", "Al", "Al", "Al", "Al", "Al", "Ti", "Ti", "Ti", "Al", "Al", "Al", "Al", "Al", "Al", "Al", "Al", "Al"], "cartesian_positions_angstrom": [[3.643, 2.432, -13.156], [-4.024, 4.275, -13.331], [2.001, 4.634, -13.366], [-0.793, 1.48, -13.64], [-0.386, 3.292, -12.961], [0.198, 5.369, -12.442], [1.201, 1.178, -13.259], [-1.606, 5.594, -13.325], [-3.202, 5.503, -10.683], [1.589, 0.916, -10.142], [-1.599, 6.407, -10.088], [1.566, 2.757, -10.719], [-1.601, 2.793, -10.568], [3.183, 3.669, -10.14], [-6.362, 5.475, -10.661], [0.022, 3.675, -10.014], [-3.192, 3.691, -10.028], [0.036, 5.497, -10.578], [-6.368, 5.521, -7.514], [3.182, 3.671, -8.111], [-0.006, 5.517, -7.459], [0.011, 3.668, -8.056], [-3.19, 3.686, -8.062], [1.606, 2.739, -7.471], [1.603, 0.913, -8.113], [-1.597, 2.744, -7.467], [-3.184, 5.529, -7.472], [-1.594, 6.436, -8.089], [-3.184, 5.529, -5.496], [-1.591, 2.755, -5.497], [0.003, 5.524, -5.494], [0.004, 0.008, -5.515], [1.596, 2.753, -5.498], [-4.781, 6.438, -4.879], [-3.181, 3.682, -4.885], [-1.589, 6.451, -4.885], [3.187, 3.675, -4.882], [0.004, 3.679, -4.884], [-4.783, 6.443, -2.917], [-3.188, 3.682, -2.917], [-1.594, 6.443, -2.917], [3.188, 3.682, -2.917], [0.0, 3.682, -2.917], [-3.188, 5.522, -2.277], [-1.594, 2.761, -2.277], [0.0, 5.522, -2.277], [0.0, 0.0, -2.277], [1.594, 2.761, -2.277], [-3.188, 5.522, -0.32], [-1.594, 2.761, -0.32], [0.0, 5.522, -0.32], [0.0, 0.0, -0.32], [1.594, 2.761, -0.32], [-4.783, 6.443, 0.32], [-3.188, 3.682, 0.32], [-1.594, 6.443, 0.32], [3.188, 3.682, 0.32], [0.0, 3.682, 0.32], [-4.783, 6.443, 2.277], [-3.188, 3.682, 2.277], [-1.594, 6.443, 2.277], [3.188, 3.682, 2.277], [0.0, 3.682, 2.277], [-3.188, 5.522, 2.917], [-1.594, 2.761, 2.917], [0.0, 5.522, 2.917], [0.0, 0.0, 2.917], [1.594, 2.761, 2.917], [-3.186, 5.523, 4.863], [-1.596, 2.766, 4.863], [0.002, 5.526, 4.858], [0.002, 0.0, 4.86], [1.593, 2.767, 4.861], [-4.781, 6.446, 5.505], [-3.193, 3.682, 5.521], [-1.59, 6.442, 5.518], [3.19, 3.684, 5.505], [-0.003, 3.689, 5.517], [3.188, 3.689, 7.44], [-4.777, 6.445, 7.44], [-3.208, 3.674, 7.461], [-0.002, 3.701, 7.459], [-1.581, 6.441, 7.46], [1.593, 2.762, 8.09], [-0.001, 0.009, 8.094], [-1.597, 2.77, 8.093], [-3.182, 5.52, 8.093], [-0.009, 5.522, 8.191], [1.606, 2.757, 10.014], [0.003, 0.024, 10.02], [-1.603, 2.782, 10.02], [-3.169, 5.514, 10.02], [-0.005, 5.524, 10.091], [3.177, 3.702, 10.679], [-4.758, 6.434, 10.681], [-0.001, 3.699, 10.692], [-1.567, 6.457, 10.699], [-3.226, 3.668, 10.7], [0.242, 3.38, 12.548], [-1.89, 6.754, 12.548], [3.061, 3.944, 12.574], [-4.683, 6.161, 12.572], [-3.18, 3.681, 12.61], [-0.005, 0.91, 14.566], [2.384, 2.289, 14.633], [-0.334, 6.822, 14.664], [-2.779, 5.459, 14.619], [1.18, 4.646, 14.622], [-1.271, 3.279, 14.679], [0.586, 2.782, 16.739], [-2.187, 7.324, 16.736], [-3.19, 3.673, 16.764], [2.978, 4.16, 16.741], [-4.58, 5.941, 16.739], [-0.796, 5.055, 16.759], [-0.326, 6.854, 18.905], [-1.271, 3.249, 18.916], [2.389, 2.297, 18.874], [1.116, 4.613, 18.883], [-0.009, 0.909, 18.881], [-2.712, 5.495, 18.876], [-0.801, 5.054, 20.948], [2.958, 4.203, 21.042], [-4.57, 5.917, 20.958], [-3.207, 3.678, 20.983], [0.62, 2.728, 21.028], [-2.21, 7.36, 21.053]]}, "structure_relaxed_in_r2scan": {"lattice_angstrom": [[4.783, 2.761, 0.0], [-6.377, 5.523, 0.0], [0.191, 3.727, 36.553]], "species": ["Al", "Al", "Ti", "N", "Al", "N", "Ti", "Ti", "Al", "N", "N", "Al", "Al", "N", "Al", "N", "N", "Al", "N", "Ga", "N", "Ga", "Ga", "N", "Ga", "N", "N", "Ga", "Ga", "Ga", "Ga", "Ga", "Ga", "N", "N", "N", "N", "N", "Ga", "Ga", "Ga", "Ga", "Ga", "N", "N", "N", "N", "N", "Ga", "Ga", "Ga", "Ga", "Ga", "N", "N", "N", "N", "N", "Ga", "Ga", "Ga", "Ga", "Ga", "N", "N", "N", "N", "N", "Ga", "Ga", "Ga", "Ga", "Ga", "N", "N", "N", "N", "N", "Ga", "Ga", "Ga", "Ga", "Ga", "N", "N", "N", "N", "N", "Ga", "Ga", "Ga", "Ga", "Al", "N", "N", "N", "N", "N", "Al", "Al", "Al", "Al", "Al", "Ti", "Al", "Al", "Ti", "Ti", "Al", "Al", "Al", "Al", "Al", "Al", "Al", "Ti", "Ti", "Ti", "Al", "Al", "Al", "Al", "Al", "Al", "Al", "Al", "Al"], "cartesian_positions_angstrom": [[3.414, 2.286, -13.165], [-3.888, 4.307, -13.298], [1.543, 4.304, -13.426], [-1.174, 1.295, -13.757], [-0.846, 3.045, -13.203], [0.263, 5.514, -12.444], [0.943, 1.086, -13.408], [-1.51, 5.581, -13.374], [-3.16, 5.529, -10.66], [1.62, 0.922, -10.093], [-1.558, 6.441, -10.088], [1.587, 2.758, -10.717], [-1.567, 2.809, -10.596], [3.198, 3.692, -10.1], [-6.356, 5.522, -10.706], [0.039, 3.694, -10.021], [-3.157, 3.713, -10.017], [0.068, 5.523, -10.589], [-6.361, 5.531, -7.477], [3.199, 3.683, -8.122], [0.013, 5.534, -7.452], [0.026, 3.686, -8.077], [-3.169, 3.699, -8.071], [1.617, 2.762, -7.457], [1.61, 0.929, -8.116], [-1.577, 2.76, -7.458], [-3.173, 5.542, -7.457], [-1.578, 6.45, -8.111], [-3.18, 5.532, -5.504], [-1.585, 2.761, -5.505], [0.006, 5.529, -5.501], [0.009, 0.005, -5.517], [1.607, 2.763, -5.506], [-4.777, 6.446, -4.869], [-3.179, 3.688, -4.87], [-1.588, 6.451, -4.868], [3.198, 3.683, -4.869], [0.009, 3.685, -4.87], [-4.783, 6.443, -2.917], [-3.188, 3.682, -2.917], [-1.594, 6.443, -2.917], [3.188, 3.682, -2.917], [0.0, 3.682, -2.917], [-3.188, 5.522, -2.277], [-1.594, 2.761, -2.277], [0.0, 5.522, -2.277], [0.0, 0.0, -2.277], [1.594, 2.761, -2.277], [-3.188, 5.522, -0.32], [-1.594, 2.761, -0.32], [0.0, 5.522, -0.32], [0.0, 0.0, -0.32], [1.594, 2.761, -0.32], [-4.783, 6.443, 0.32], [-3.188, 3.682, 0.32], [-1.594, 6.443, 0.32], [3.188, 3.682, 0.32], [0.0, 3.682, 0.32], [-4.783, 6.443, 2.277], [-3.188, 3.682, 2.277], [-1.594, 6.443, 2.277], [3.188, 3.682, 2.277], [0.0, 3.682, 2.277], [-3.188, 5.522, 2.917], [-1.594, 2.761, 2.917], [0.0, 5.522, 2.917], [0.0, 0.0, 2.917], [1.594, 2.761, 2.917], [-3.186, 5.521, 4.87], [-1.596, 2.764, 4.87], [-0.001, 5.523, 4.864], [0.001, -0.002, 4.866], [1.592, 2.764, 4.866], [-4.782, 6.443, 5.501], [-3.195, 3.679, 5.515], [-1.59, 6.441, 5.516], [3.189, 3.682, 5.5], [-0.001, 3.688, 5.514], [3.189, 3.684, 7.445], [-4.779, 6.442, 7.446], [-3.207, 3.674, 7.467], [-0.004, 3.696, 7.466], [-1.582, 6.438, 7.47], [1.594, 2.759, 8.079], [-0.0, 0.007, 8.089], [-1.599, 2.764, 8.08], [-3.183, 5.521, 8.086], [-0.006, 5.52, 8.18], [1.603, 2.754, 10.017], [0.006, 0.026, 10.034], [-1.61, 2.773, 10.02], [-3.165, 5.51, 10.031], [-0.008, 5.517, 10.1], [3.17, 3.698, 10.672], [-4.749, 6.434, 10.677], [-0.006, 3.686, 10.679], [-1.565, 6.46, 10.69], [-3.226, 3.663, 10.682], [0.231, 3.372, 12.542], [-1.878, 6.752, 12.547], [3.069, 3.957, 12.564], [-4.692, 6.15, 12.566], [-3.175, 3.678, 12.595], [-0.013, 0.898, 14.523], [2.379, 2.283, 14.583], [-0.322, 6.823, 14.657], [-2.779, 5.465, 14.583], [1.162, 4.623, 14.584], [-1.291, 3.264, 14.666], [0.577, 2.768, 16.721], [-2.191, 7.319, 16.723], [-3.204, 3.662, 16.731], [2.959, 4.144, 16.727], [-4.574, 5.948, 16.717], [-0.811, 5.041, 16.739], [-0.331, 6.855, 18.857], [-1.309, 3.22, 18.858], [2.392, 2.297, 18.82], [1.092, 4.592, 18.844], [-0.002, 0.921, 18.849], [-2.722, 5.486, 18.835], [-0.842, 5.006, 20.866], [3.024, 4.26, 21.021], [-4.58, 5.898, 20.911], [-3.262, 3.622, 20.889], [0.696, 2.768, 20.981], [-2.235, 7.384, 20.922]]}}], "notes_on_the_results": {"notes": ["in cell 1 one or more of the contact's atoms have at least four N neighbours, as in their nitride, which the mixed layer's thickness can miss; the barrier is that of this reacted interface", "in cell 1 the two interfaces together hold much more N than the semiconductor's formula gives, as the search could add and remove atoms; a real contact with less N to draw on could have another barrier", "at electron barriers under 0.29 eV the Fermi level is inside r²SCAN's own conduction band, whose electrons may hold the barrier up", "in its cell the two crystals have mixed, so the interface isn't abrupt: the barrier there is that of the mixed layer found, and not of the contact's own crystal and face, and the interface energy includes the heat of that reaction, as far as this thin cell and short search let it go", "the search could add or remove atoms at the chemical potentials given, as if from a reservoir, and the interface energy includes what that gained; had the two crystals been their only source, with pure elements left over, the same cells would give 0.05 J/m², or less if those elements reacted in turn"]}, "run_times": ["structure search with the learned potential PET-MAD (127 atoms): 633 s on 16 vCPUs (AMD EPYC).", "r²SCAN relaxation in our DFT code (127 atoms): 252 s on 16 vCPUs (AMD EPYC).", "r²SCAN single point in our DFT code (127 atoms): 387 s on 16 vCPUs (AMD EPYC)."]}